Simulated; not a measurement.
{"film": "amorphous In–Sc oxide (In:Sc = 5:1)", "defect": "one H in an oxygen vacancy", "series": "Single H atoms in oxygen vacancies in amorphous In–Sc oxide (In:Sc = 5:1), from site to site", "method": "Plane-wave PAW DFT in our DFT code, at the one k-point (¼, ¼, ¼) and at the film's own fixed lattice. r²SCAN found the structures, with the middle of a smooth cutoff at 330 eV in the searches and then at 540 eV. HSE06, DD-PBE0 and HISS are single points at those structures, at 510 eV. DD-PBE0 has 1/ε∞ = 0.246 of exact exchange, by the film's calculated ε∞, and HISS is a double range-separated hybrid. An even number of electrons was relaxed without spin, and then tested for a lower magnetic state in r²SCAN, but in the hybrids only at saddles with a narrow gap. \"HSE06, relaxed\" is no single point, but has each structure converged again in HSE06. At each charge DFT relaxed starting structures about the site, and for a full shell that stayed there a learned potential proposed more. The lowest form at the site was taken, which needn't be the lowest in the cell. Where hops were searched, it then settled, step by step, into any lower minimum that it reaches with its electrons kept, either over less than 0.2 eV or, if that minimum is no hop away, by a way no higher than its lowest hop. Values are for the settled form unless they say otherwise. Only forms with the H on metal were searched, and a hydroxyl beside trapped electrons may lie lower, as one did by 1.1 eV in r²SCAN in a cell of amorphous SnO₂. Further electrons count as the defect's if a metal within 4.2 Å of the H has a good share of them, so their trap may be a new bond beside it. Some starts at −1 moved metals, an O or the H by 1 to 3 Å to make room for one, and how fast such a form arises is unknown. The learned potential followed up only the first round of those starts, and only where that gave a new or lower form. A formation energy has the Fermi level at the conduction edge, counts O from ½O₂ and H from ½H₂ at rest, and has Kumagai and Oba's correction for a charge's images. A level (q/q′) is the Fermi level at which those charges tie. Levels are counted from the same method's conduction edge in the perfect cell, with its atoms at rest, so a negative one is in the gap and a positive one in the band. That edge is at Γ, from a 2×2×2 mesh. Electrons that spread over more than a quarter of the atoms are the band's, and give no value. Atoms' shares and charges, lengths and harmonic wavenumbers are r²SCAN's. A free energy adds the ideal gas and three modes for each atom that comes or goes, and no other change in the film's vibrations or edges. To see whether the glass itself had relaxed, each full shell's form was undone, with any missing O put back in the best of up to 25 holes. A form one hop away wasn't, and may include such a gain. It's the end of one of the lowest few hops, and others may end lower. A metal counts as bonded to O and to H within 2.65 and 2.45 Å for In and 2.7 and 2.5 Å for Sc. A bond to O is broken or made if it passes that by 0.15 Å on both sides. Coordinates are in Å from the O, the vacant site, the H or the middle of two H.", "film's_making": "The film is modelled by 6 cubic and periodic cells of 150 atoms, with no surface and no hydrogen of their own. They're fully oxidised (In at +3, Sc at +3), so no cation dopes them, and they have no carriers. A learned potential cooled each from a melt, at 30 K/ps from 1,900 to 700 K, at no pressure. Its cations began mixed at random, and cells so small can't show whether they would separate. 2 more of this film's cells were dropped for beginning to crystallise. r²SCAN relaxed the cells to zero pressure, though a cube keeps a shear stress, mostly of 1 to 2 GPa, and aged them: it put a vacancy (neutral, and +2) or a proton at each O, or a hydride beside each metal atom, relaxed, undid that and relaxed again, and kept forms that were over 0.04 eV lower with no O–O or metal–metal bond. A wider search can still find lower ones. A sputtered or ALD film isn't made so, and its structure may differ.", "known_errors": "A random sample of defects was repeated, across some tens of amorphous oxides of In or Sn with various other cations. At the same structures, 34 r²SCAN levels differed in VASP by 0.03 eV, and 70 formation energies by 0.05 (root mean squares; 2 and 4% of the gap). From each method's conduction edge, 136 levels lay on average 0.53 eV higher in r²SCAN than in the RPA with G₀W₀'s edge, and 0.38 higher in HSE06 (20 and 14% of G₀W₀'s gap). DD-PBE0's and HISS's differed from the RPA's by 2 and 4% of it (root mean squares), though their gaps are 19 and 23% wider. None of those was a one-electron level, or that of a hydroxyl's own search. The following tests are of the same methods in amorphous In–Ga–Zn oxides, and not in this film. At 34 sites r²SCAN's search was repeated with twice the effort and another seed. Of their 60 forms, 49 kept their energy within 0.05 eV. Seven came out lower, by up to 0.4 eV (about 30% of r²SCAN's gap), and four higher, by up to 0.75. Forms in five compositions were relaxed again in cells eight times as large, in r²SCAN at the lower cutoff and with no new search. Some bare vacancies then gave their electrons to the band, and fell by 0.4 to 1.5 eV (30% of r²SCAN's gap or more), so the small cell can hold forms that a film wouldn't. They were all three neutral ones whose filled level lay within 0.3 eV of the conduction edge, three of 13 from there to 0.7, and seven of nine at +1 within 0.6, but none of 13 deeper forms. With electrons kept at the defect, 39 levels moved by 0.05 eV (root mean square; 4% of that gap), and 81 formation energies by 0.06, but 20 others, in which more than five atoms move over 0.5 Å, by 0.18 (15%). Those tests were made before starts that rearrange the film were added at −1. With about twice the starts, that form's energy then stayed within 0.05 eV at 11 of 16 sites, fell at two, by up to 0.7 eV (about half of r²SCAN's gap), and rose at three, by up to 0.5. In cells eight times as large, 20 forms with two electrons trapped beside one H were relaxed again too. Five of the nine whose filled level lay over r²SCAN's conduction edge or within 0.3 eV of it gave them to the band, but none of 11 deeper ones. With their electrons kept, their levels moved by 0.05 eV (root mean square; 3% of r²SCAN's gap).", "lab_check": "Nothing that this method gives for defects in this film has been checked against measurements. Against six measured amorphous oxides with Sn or Mg, HSE06's gaps were on average 31% too narrow, and HISS's and DD-PBE0's 12 and 15% off (root mean squares). What follows is of the same method in oxides of In, Ga and Zn alone. We found no measured thermodynamic level or formation energy of this defect in an amorphous film, so those and their trends with composition are unchecked. In crystalline ZnO, r²SCAN makes H on an O site a shallow donor, as is observed. Five of hydrogen's harmonic wavenumbers in crystalline ZnO and In₂O₃ were 5.3% from measured ones in r²SCAN (root mean square, with the stretches' anharmonicity taken out), which just misses our bar of 5%. This defect's two were 8% low and 5% high. HSE06's gap of amorphous InGaZnO₄ is 21% under measured ones, and DD-PBE0's and HISS's are 8 to 9% over.", "cell": {"atoms": "In50 Sc10 O90", "side_Å": 12.51, "film's_density_g/cm³": 6.45}, "site": "cell 2, site 112 (In3Sc), an O that was chosen at random, apart from its cell's others", "that_O_in_the_perfect_film": {"its_metals_(and_how_many_O_each_has)": "In at 2.13 Å (6 O), In at 2.23 Å (6 O), In at 2.24 Å (6 O), Sc at 2.33 Å (7 O)", "Bader_charge_e": -1.32, "electron's_potential_energy_over_the_mean_at_O_eV": -0.09, "atoms_within_3.5_Å_xyz": "O 0.00 0.00 0.00; In 0.46 1.92 0.80; In -2.08 -0.70 0.34; In 0.93 0.28 -2.02; Sc 1.09 -1.55 1.36; O -0.96 -2.28 1.16; O 2.25 0.79 1.42; O 2.72 -0.47 -1.21; O 1.33 -2.87 -0.27; O 1.33 2.39 -1.62; O -0.84 1.11 -2.88; O -3.05 0.97 -0.39; O -0.93 3.19 -0.20; O -2.15 -2.16 -1.34; O -2.20 -0.16 2.51; O 0.28 -1.05 3.30"}, "cell's_gap_eV": {"r²SCAN": 1.54, "HSE06": 2.46, "DD-PBE0": 3.12, "HISS": 3.33, "HSE06, relaxed": 2.5}, "calculated_static_permittivity_in_the_correction": 18.0, "charges": [{"charge": "+1", "starting_structures": "28", "hydrogen_is": "H on metal", "hydrogen": [{"nearest_O_Å": 2.777, "its_metals": "In at 1.87 Å (4 O), In at 2.38 Å (5 O)", "Bader_charge_e": -0.49}], "from_the_chosen_site_Å": 0.38, "film's_change": {"furthest_move": "In by 0.38 Å"}, "atoms_within_3.5_Å_xyz": "H 0.00 0.00 0.00; In 0.59 1.59 0.79; In -2.08 -1.09 0.37; In 1.24 0.08 -2.37; O 2.36 0.39 1.42; O -0.73 -2.48 1.11; Sc 1.39 -2.02 1.48; O -2.88 0.63 -0.42; O -0.76 2.89 -0.22; O -0.66 0.80 -2.89; O 1.50 2.12 -1.69; O 2.81 -0.71 -1.24; O -2.05 -0.49 2.50; O -0.34 1.94 2.70; O -2.01 -2.47 -1.33", "H's_wavenumbers_cm⁻¹": [1278, 699, 577], "formation_energy_eV": {"r²SCAN": 3.36, "HSE06": 3.24, "DD-PBE0": 3.55, "HISS": 3.78, "HSE06, relaxed": 3.26}, "of_which_the_images'_correction_in_r²SCAN_eV": 0.07, "to_add_for_a_free_energy_eV": {"for its O, against 0.2 bar of O₂": {"100 °C": -0.38}, "for its H, against 0.05 bar of H₂": {"100 °C": 0.27}, "note": "Those two gases can't be in equilibrium together. In H₂, water sets a far lower potential for O, which wasn't calculated."}}, {"charge": "0", "starting_structures": "8, of which 7 gave electrons to the conduction band", "hydrogen_is": "H on metal", "hydrogen": [{"nearest_O_Å": 2.733, "its_metals": "In at 1.92 Å (4 O), In at 2.24 Å (4 O)", "Bader_charge_e": -0.5}], "trapped_electrons": {"of_the_highest_filled_level": "In with 5 O has 16% (and gains 0.25 e), In with 4 O has 14% (and gains 0.36 e)", "closest_of_those_metals": "In–In at 3.64 Å, against 3.98 in the perfect film"}, "from_the_chosen_site_Å": 0.47, "film's_change": {"furthest_move": "O by 2.37 Å", "move_over_0.5_Å": "8 O", "bonds_broken": "7 In–O and 3 Sc–O", "bonds_made": "6 In–O"}, "trapped_electrons'_Kohn–Sham_level_eV": {"r²SCAN": 0.04, "HSE06": -0.33, "DD-PBE0": -0.96, "HISS": -0.77, "HSE06, relaxed": -0.34}, "formation_energy_eV": {"r²SCAN": 5.39, "HSE06": 5.12, "DD-PBE0": 5.14, "HISS": 5.45, "HSE06, relaxed": 5.11}}, {"charge": "−1", "starting_structures": "101, of which 62 gave electrons to the conduction band, 7 trapped their charge elsewhere in the film, 14 were passed over, as undoing such a form left the glass itself lower and 3 went to another place or bonding", "hydrogen_is": "H on metal", "hydrogen": [{"nearest_O_Å": 2.72, "its_metals": "In at 1.89 Å (4 O), In at 2.29 Å (5 O)", "Bader_charge_e": -0.5}], "trapped_electrons": {"of_the_highest_filled_level": "In with 3 O has 22% (and gains 0.88 e), In with 5 O has 12% (and gains 0.31 e)", "closest_of_those_metals": "In–In at 2.94 Å, against 3.98 in the perfect film"}, "from_the_chosen_site_Å": 0.47, "film's_change": {"furthest_move": "O by 2.38 Å", "move_over_0.5_Å": "4 O and 1 In", "bonds_broken": "6 In–O and 2 Sc–O", "bonds_made": "4 In–O"}, "atoms_within_3.5_Å_xyz": "H 0.00 0.00 0.00; In 0.40 1.51 1.06; In 1.04 0.02 -2.04; In -2.04 -1.47 -0.21; O 2.16 0.43 1.60; O -0.84 -2.48 1.23; O 2.66 -0.75 -0.99; O 1.35 2.12 -1.54; O -0.87 2.83 0.00; Sc 1.43 -2.01 1.64; O -0.78 0.78 -2.77; O -2.96 0.44 -0.24", "H's_wavenumbers_cm⁻¹": [1216, 715, 654], "trapped_electrons'_Kohn–Sham_level_eV": {"r²SCAN": -0.53, "HSE06": -1.08, "DD-PBE0": -1.72, "HISS": -1.61, "HSE06, relaxed": -1.11}, "formation_energy_eV": {"r²SCAN": 5.45, "HSE06": 4.97, "DD-PBE0": 4.68, "HISS": 4.98, "HSE06, relaxed": 4.92}, "of_which_the_images'_correction_in_r²SCAN_eV": 0.08, "to_add_for_a_free_energy_eV": {"for its O, against 0.2 bar of O₂": {"100 °C": -0.38}, "for its H, against 0.05 bar of H₂": {"100 °C": 0.27}, "note": "Those two gases can't be in equilibrium together. In H₂, water sets a far lower potential for O, which wasn't calculated."}}], "level_(+1/−1)_from_the_conduction_edge_eV": {"r²SCAN": 1.04, "HSE06": 0.86, "DD-PBE0": 0.57, "HISS": 0.6, "HSE06, relaxed": 0.83}, "stable_charge_at_the_conduction_edge,_before_any_hop": {"r²SCAN": "+1", "HSE06": "+1", "DD-PBE0": "+1", "HISS": "+1", "HSE06, relaxed": "+1"}, "those_methods_agree_on_it": true, "notes": ["At charge 0, in r²SCAN, HSE06 and relaxed HSE06, the highest filled level lies over the conduction edge or within 0.6 eV of it, so in a larger cell the band may take its electrons.", "At charge −1, a start whose charge was trapped further off, and so doesn't count as this defect's, lay 1.1 eV lower in the search.", "At charge −1, a start in which the vacancy or its H went to another place or bonding lay 0.8 eV lower in the search.", "At charge −1, the film doesn't go back once the defect is undone, but in r²SCAN stays 0.81 eV over where it began."], "note_on_the_runs": "A run of rough relaxations has up to four, with the time of all and the steps of the longest.", "run_times": ["rough r²SCAN relaxations of a search, in our DFT code, 75 runs (150 atoms): 68 to 1,948 s each on 4 vCPUs (AMD EPYC, AMD EPYC 9755, Intel Xeon).", "relaxations with a learned potential, and not DFT, 2 runs (150 atoms): 3 to 6 s each on one shared H100.", "r²SCAN relaxation and single point, in our DFT code, 6 runs (150 atoms): 187 to 483 s each on 8 vCPUs (AMD EPYC, AMD EPYC 9755, Intel Xeon).", "single points in HSE06, DD-PBE0, HISS, with the search for lower states, in our DFT code, 3 runs (150 atoms): 759 to 1,084 s each on 16 vCPUs (AMD EPYC, Intel Xeon).", "HSE06 relaxation and single point, in our DFT code, 3 runs (150 atoms): 399 to 1,106 s each on 16 vCPUs (AMD EPYC, Intel Xeon).", "r²SCAN force constants by finite differences, in our DFT code, 3 runs (150 atoms): 240 to 398 s each on 8 vCPUs (AMD EPYC 9755, Intel Xeon).", "single points in HSE06, DD-PBE0, HISS, with the search for lower states, in our DFT code, 2 runs (150 atoms): 42 to 103 s each on one H100.", "HSE06 relaxation and single point, in our DFT code, 2 runs (150 atoms): 23 to 51 s each on one H100.", "the molecule O₂ in each method, in our DFT code (2 atoms): 246 s on 8 vCPUs (AMD EPYC).", "the molecule H₂ in each method, in our DFT code (2 atoms): 141 s on 8 vCPUs (AMD EPYC).", "single points in r²SCAN, HSE06, DD-PBE0, HISS, with the search for lower states, in our DFT code (150 atoms): 2,253 s on 32 vCPUs (AMD EPYC).", "single points in HSE06, with the search for lower states, in our DFT code (150 atoms): 36 s on one H100."]}